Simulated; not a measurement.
{"formula": "CdZn4Te4S", "space_group": "Imm2", "property": "pair of antisites", "of": {"defect": "Cd and Zn on each other's sites", "charge": 0}, "method": {"name": "r²SCAN+rVV10 supercell, relaxed in a fixed cell", "program": "dft", "known_error": "It wasn't checked against measurement; in our tests larger cells changed it by up to 0.52 eV, and may change it by more where the two atoms aren't neighbours or leave their sites."}, "notes": ["Two nearby atoms of unlike elements, from among Cd, Te and Zn, were exchanged in a supercell of 60 atoms that repeats every 12.7 Å, and all atoms were relaxed in the fixed cell.", "Only the neutral defect was calculated, though in a crystal with a gap a charged one may cost less.", "An element's sites are numbered in the order in which the structure lists them.", "The values leave out spin–orbit coupling.", "The remaining notes are on the crystal's structure and ground state.", "The gap in r²SCAN+rVV10 is typically 20 to 30% too narrow, by our tests.", "With spin–orbit coupling a gap in r²SCAN+rVV10 is usually too narrow, so it needn't be nearer the real one than the gap without."], "structure": {"cell": {"a": 4.276, "b": 21.19, "c": 6.039}, "sites": [["Cd", "2a", 0, 0, 0], ["Zn", "4d", 0, 0.2031, 0.0543], ["Zn", "4d", 0, 0.4078, 0.0528], ["Te", "4d", 0, 0.1009, 0.3018], ["Te", "4d", 0, 0.3045, 0.3023], ["S", "2b", 0, 0.5, 0.2638]], "relaxed_in": "r²SCAN+rVV10", "starting_structure": "a calculated one, made by putting other elements into a structure from the Materials Project or the Crystallography Open Database and relaxing it with the learned potential PET-OMat"}, "values": {"energy_to_exchange_two_nearby_atoms_eV": 0.14}, "ground_state": {"method": "r²SCAN+rVV10", "program": "dft", "energy_above_hull_meV_per_atom": 28, "magnetic_order": "none"}, "notes_on_the_results": {"notes": ["The cheapest pair that stays exchanged is Cd–Zn2 (3.96 Å), whose exchange takes 0.14 eV.", "The mean distance to the atoms that were nearest to each site goes from 2.69 to 2.52 Å with Zn on Cd's site (2 Te and 2 S, which end at 2.37 to 2.67 Å) and from 2.33 to 2.54 Å with Cd on Zn2's site (1 S).", "The crystal's gap in r²SCAN+rVV10 is 1.54 eV, and the swap leaves no level deep in it, and no free electrons or holes.", "A learned potential (PET-OMat) gave DFT its first guesses, and found no other low minimum by pushing the atoms around this pair, leaving aside any in which it goes back. Also relaxed: Cd–Zn1 (4.32 Å), 0.01 eV higher; Cd–Zn2 (4.42 Å), 0.02 eV higher. Te2–Zn1 (2.62 Å) doesn't count, since on relaxing one of the two atoms goes back to its own site. Further pairs were relaxed only with that potential, which puts Cd–Te1 (2.81 Å), Cd–Te2 (4.81 Å), Te1–Zn2 (2.63 Å) and 3 more higher, though it can misrank them."]}, "run_times": {"this_property": ["The learned potential PET-OMat, relaxations of a supercell with an antisite pair (60 atoms, 10 defect positions): 44 s on 16 vCPUs (AMD EPYC).", "r²SCAN+rVV10 relaxation in a fixed cell, 4 runs (60 atoms, 8 k-points): from 37 s (4 steps) to 3.9 min (17 steps) on 16 vCPUs, summing to 6.6 min.", "r²SCAN+rVV10 relaxation in a fixed cell (60 atoms, 8 k-points, 4 steps): 5 s on one H100 GPU.", "r²SCAN+rVV10 single point (60 atoms, 8 k-points, spin-polarised): 2.8 min on 16 vCPUs (Intel Xeon).", "r²SCAN+rVV10 single point, 9 runs: from 22 s (10 atoms, 48 k-points) to 5.9 min (60 atoms, 8 k-points, spin-polarised) on 4 vCPUs (Intel Xeon), summing to 30 min.", "r²SCAN+rVV10 single point, 3 runs (60 atoms, 8 k-points, spin-polarised): 5 s each on one H100 GPU, summing to 15 s.", "Together these used 4.7 vCPU-hours and 21 s of an H100.", "Its runs, timed or not, include those on the perfect crystal."]}}